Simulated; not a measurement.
{"formula": "In2Sn3Br8", "space_group": "C2/m", "property": "Bader charges", "method": {"name": "r²SCAN+rVV10, with Bader's analysis of the density", "program": "our DFT code", "known_error": "In our tests on over 100 crystals, our DFT code's and VASP's mean charges of an element differed by 0.01 e in the median, and by about 0.3 e at most, in perchlorates, where our DFT code's match a calculation with all the electrons."}, "notes": ["Sites are numbered by element in the order of the structure's list, and are given only where an element's atoms differ by 0.05 e or more.", "A Bader charge is not an oxidation state: in a salt it's usually smaller, and in an alloy it also counts how the atoms share the space.", "Our own script averages the atoms' charges, and gives any maximum of the density on a bond between two like atoms of a non-metal or metalloid to those atoms.", "The values leave out spin–orbit coupling.", "The remaining notes are on the crystal's structure and ground state.", "The gap of a halide in r²SCAN+rVV10 is typically 25 to 35% too narrow, by our tests."], "caution": "The crystal's structure or ground state is in some doubt; see the notes after the results.", "structure": {"cell": {"a": 14.432, "b": 7.937, "c": 8.073, "beta": 89.76}, "sites": [["In", "4i", 0.2804, 0, 0.9772], ["Sn", "2a", 0, 0, 0], ["Sn", "4h", 0, 0.2368, 0.5], ["Br", "4i", 0.1395, 0, 0.2725], ["Br", "4i", 0.3849, 0, 0.6076], ["Br", "8j", 0.1091, 0.2517, 0.8068]], "relaxed_in": "r²SCAN+rVV10", "starting_structure": "a calculated one from the Alexandria database"}, "values": {"mean_charges_e": {"In": 0.74, "Sn": 1.17, "Br": -0.62}, "charges_of_unlike_sites_e": {"Br1": -0.65, "Br2": -0.57, "Br3": -0.64}, "mean_basin_volumes_Å3": {"In": 31.1, "Sn": 24.0, "Br": 39.2}}, "ground_state": {"method": "r²SCAN+rVV10", "program": "our DFT code", "energy_above_hull_meV_per_atom": 72, "magnetic_order": "none"}, "notes_on_the_results": {"notes": ["The basins leave out 3% of the cell, where the density is under 0.001 electrons per bohr³.", "The remaining notes are on the crystal's structure and ground state.", "The crystal's relaxation moved far from the starting structure."]}, "run_times": {"this_property": ["Our DFT code, r²SCAN+rVV10 single point with Bader charges (13 atoms, 90 k-points): 12 s on 16 vCPUs (AMD EPYC)."]}}